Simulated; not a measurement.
{"formula": "C12H28BrN", "space_group": "I-4", "property": "relaxed structure and formation energy", "method": {"name": "r²SCAN+rVV10", "program": "dft", "known_error": "On molecular and organic crystals with hydrogen in our tests, none with a Hubbard U, it put 14 formation energies 0.1 eV per atom below their measured enthalpies, and made volumes 5% too small, on average. Its competing phases and elements may have used any of our builds. Put on one zero, their energies agreed within 0.13 meV per atom in nine of ten, but about one magnetic run in fifty ended in another state."}, "notes": ["A learned potential took the relaxation's first steps, and DFT finished it. No distortion of lower symmetry was looked for, except any that an order of spins or orbitals brings, so the crystal may be unstable against one.", "The hull is built from a list of measured and predicted phases of these elements, in the same method. Most of those were relaxed by a learned potential and then loosely by DFT, which in a few left the potential's cell as it was.", "The formation energy leaves out zero-point energy, which matters with so much hydrogen.", "The cohesive energy is relative to free atoms, and not to free molecules.", "An organic compound can lie far above the hull and still keep, since its bonds change only over high barriers.", "The groups are judged by their atoms' distances, and leave out bonds to metals.", "A label such as C1 counts that element's sites, in the structure's order.", "The formation energy is relative to graphite, H₂ molecules, N₂ molecules and solid Br₂.", "Our list of phases has no other structure of this formula, so none was compared.", "In a crystal of molecules, the gap in r²SCAN+rVV10 was typically 35 to 45% narrower than by G₀W₀ in our tests."], "values": {"formation_energy_eV_per_atom": -0.193, "energy_above_hull_meV_per_atom": 76, "cohesive_energy_eV_per_atom": 4.1, "band_gap_eV": 4.69, "gap_is_direct": true, "least_direct_gap_eV": 4.69, "density_g_per_cm3": 1.29, "volume_Å3_per_atom": 8.17, "magnetic_order": "none", "covalent_groups_of_non_metals_per_formula_unit": {"C12H28N": 1}, "dimensions_of_bonding": 0, "is_polar": false, "nearest_neighbours_Å": {"C–H": 1.09, "C–N": 1.51, "H–Br": 2.81}, "neighbours": {"C1": "2 H at 1.09 Å (108° apart), 1 N at 1.51 Å and 1 C at 1.51 Å (N–C–C 116°)", "C2": "3 H at 1.09 Å and 1 C at 1.52 Å", "C3": "2 H at 1.09 and 1.10 Å (108° apart) and 2 C at 1.51 and 1.52 Å (C–C–C 108°)", "H1, H2, H3, H4, H5, H6 and H7": "1 C at 1.09 to 1.10 Å", "N": "4 C at 1.51 Å", "Br": "4 H at 2.81 Å"}, "lowest_mixture_of_other_formulas": [{"formula": "CH4", "space_group": "I-43m", "share_of_atoms": 0.714, "formation_energy_eV_per_atom": -0.258, "structure_is_from": "the Materials Project"}, {"formula": "NH4Br", "space_group": "P-43m", "share_of_atoms": 0.143, "formation_energy_eV_per_atom": -0.6, "structure_is_from": "the Materials Project"}, {"formula": "C", "share_of_atoms": 0.143}], "energy_above_that_mixture_meV_per_atom": 76}, "measured": ["Measured at 150 K: a = 8.205 Å and c = 10.739 Å (Personal communication to COD, 2019; COD 3500080). The relaxed volume is 5.1% smaller. In the measured cell, the relaxed fractional coordinates put every atom but H within 0.07 Å of its measured place, and every H within 0.22 Å. A measured place of H is often rough, above all where it was found with X-rays, which hardly see H and put it too near the atom that it is bonded to.", "Measured: volume 8.61 Å³/atom (150 K, diffraction)."], "structure": {"cell": {"a": 8.095, "c": 10.469}, "sites": [["C", "8g", 0.0911, 0.1185, 0.9131], ["C", "8g", 0.1329, 0.7597, 0.621], ["C", "8g", 0.2041, 0.2413, 0.9785], ["H", "8g", -0.0048, 0.1821, 0.8593], ["H", "8g", 0.0448, 0.8475, 0.5806], ["H", "8g", 0.0437, 0.8375, 0.1539], ["H", "8g", 0.0624, 0.6544, 0.6576], ["H", "8g", 0.1427, 0.3048, 0.0578], ["H", "8g", 0.1801, 0.1964, 0.2995], ["H", "8g", 0.1776, 0.6871, 0.9843], ["N", "2a", 0, 0, 0], ["Br", "2c", 0, 0.5, 0.25]], "relaxed_in": "r²SCAN+rVV10", "before_relaxation": {"source": "a measured one from the Crystallography Open Database", "space_group": "I-4", "cell": {"a": 8.205, "c": 10.739}, "sites": [["C", "8g", 0.0898, 0.118, 0.9147], ["C", "8g", 0.1348, 0.7566, 0.6189], ["C", "8g", 0.1961, 0.2439, 0.979], ["H", "8g", 0.0081, 0.1762, 0.8634], ["H", "8g", 0.0522, 0.825, 0.5788], ["H", "8g", 0.0539, 0.8409, 0.1427], ["H", "8g", 0.0818, 0.663, 0.6586], ["H", "8g", 0.1326, 0.3016, 0.0438], ["H", "8g", 0.1795, 0.1927, 0.318], ["H", "8g", 0.1897, 0.71, 0.9804], ["N", "2a", 0, 0, 0], ["Br", "2c", 0, 0.5, 0.25]]}}, "notes_on_the_results": {"notes": ["Its volume ends 5% smaller than in the measured structure from which it began. The calculation leaves out thermal and zero-point expansion.", "The strongest bonds, judged by their lengths, form separate C₁₂H₂₈N groups and single Br atoms, and the shortest contact between those is H–H at 2.27 Å. That joins two of one kind of part, and not parts of different kinds. Between atoms other than H it is C–C at 3.69 Å.", "No moments survive from a start with parallel spins.", "The band gap is direct, at Γ."]}, "run_times": {"relaxation_and_ground_state": ["The learned potential PET-MAD, first guess at the structure, which DFT may not use (42 atoms): 15 s on 4 vCPUs (Intel Xeon).", "r²SCAN+rVV10 single point (42 atoms, 3×3×3 k-mesh, spin-polarised): 7 s on 16 vCPUs (AMD EPYC).", "r²SCAN+rVV10 relaxation, 2 runs (42 atoms): 10 s (5×5×5 k-mesh, 2 steps) and 15 s (3×3×3 k-mesh, 11 steps) on 16 vCPUs (AMD EPYC).", "r²SCAN+rVV10 single point with band energies, 2 runs (42 atoms, 3×3×3 k-mesh): 6 s (bands at 3 k-points) and 9 s (bands at 35 k-points) on 16 vCPUs (AMD EPYC).", "Together these used 14 vCPU-minutes."]}}